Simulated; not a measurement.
{"formula": "BaNiSc2S4", "space_group": "Cmcm", "property": "Bader charges", "method": {"name": "r²SCAN, with Bader's analysis of the density", "program": "our DFT code", "known_error": "In our tests on over 100 crystals, our DFT code's and VASP's mean charges of an element differed by 0.01 e in the median, and by about 0.3 e at most, in perchlorates, where our DFT code's match a calculation with all the electrons."}, "notes": ["Sites are numbered by element in the order of the structure's list, and are given only where an element's atoms differ by 0.05 e or more.", "A Bader charge is not an oxidation state: in a salt it's usually smaller, and in an alloy it also counts how the atoms share the space.", "Our own script averages the atoms' charges, and gives any maximum of the density on a bond between two like atoms of a non-metal or metalloid to those atoms."], "caution": "The crystal's structure or ground state is in some doubt; see the notes after the results.", "values": {"mean_charges_e": {"Ba": 1.41, "Ni": 0.25, "Sc": 1.82, "S": -1.33}, "charges_of_unlike_sites_e": {"S1": -1.41, "S2": -1.27, "S3": -1.31}, "mean_basin_volumes_Å3": {"Ba": 24.1, "Ni": 12.5, "Sc": 10.6, "S": 25.7}}, "structure": {"cell": {"a": 3.816, "b": 12.977, "c": 12.98}, "sites": [["Ba", "4c", 0, 0.1059, 0.25], ["Ni", "4c", 0, 0.8375, 0.25], ["Sc", "8f", 0, 0.3639, 0.0664], ["S", "4a", 0, 0, 0], ["S", "4c", 0, 0.4277, 0.25], ["S", "8f", 0, 0.2629, 0.6093]], "relaxed_in": "r²SCAN", "starting_structure": "a calculated one from the Alexandria database"}, "ground_state": {"method": "r²SCAN", "program": "our DFT code", "energy_above_hull_meV_per_atom": 65, "magnetic_order": "none"}, "notes_on_the_results": {"notes": ["The remaining notes are on the crystal's structure and ground state.", "In r²SCAN, a gap as narrow as this crystal's is often half the real one, or less."]}, "run_times": {"this_property": ["Our DFT code, r²SCAN single point with Bader charges (16 atoms, 180 k-points): 49 s on 4 vCPUs (AMD EPYC)."]}}